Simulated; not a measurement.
{"formula": "Mg16Al12Si", "space_group": "Cm", "property": "orbital make-up of the electronic states", "method": {"name": "r²SCAN, with Löwdin's projections of the states", "program": "our DFT code", "known_error": "In our tests on 61 crystals, our DFT code and VASP agreed within 0.05 eV on a centre and 1 point on a share nine times in ten, but another choice of orbitals often changes a share by 10 to 60% of itself, and typically moves a centre by 0.1 eV, or by 0.3 for an early metal's d and 0.7 for a metal's p."}, "notes": ["Our DFT code projects the states on free atoms' orbitals, made orthogonal by Löwdin's method, and our own script averages over energy, so counts and shares are approximate.", "A shell's centre is the mean energy of the middle 80% of its filled states, over all its element's atoms, and its marks are the means around their 10% and 90% points. Its count includes its share of the bonds, so a formally empty shell has one too.", "Energies are from the Fermi level, and states are counted down to −17 eV. A shell may have gaps between its marks, so its centre is a mean and needn't be a level. Weight in a distant band can pull a mark far out, and the centre too.", "Densities of states are of both spins, and are converged to about 5%, except beside narrow peaks and in dips. Those at the Fermi level are averaged over about 0.1 eV, so beside a steep edge they take in its tail."], "caution": "Some of these results are doubtful; see the notes after them.", "structure": {"cell": {"a": 10.401, "b": 14.545, "c": 9.001, "beta": 123.87}, "sites": [["Mg", "2a", 0, 0, 0], ["Mg", "2a", 0.0042, 0, 0.3508], ["Mg", "2a", 0.3151, 0, 0.0577], ["Mg", "2a", 0.3637, 0, 0.678], ["Mg", "4b", 0.0187, 0.3118, 0.6637], ["Mg", "4b", 0.0448, 0.3678, 0.357], ["Mg", "4b", 0.203, 0.2026, 0.0283], ["Mg", "4b", 0.3306, 0.3231, 0.3589], ["Mg", "4b", 0.3487, 0.3396, 0.7502], ["Mg", "4b", 0.4483, 0.1531, 0.9504], ["Al", "2a", 0.6436, 0, 0.1824], ["Al", "2a", 0.8223, 0, 0.5405], ["Al", "4b", 0.0976, 0.0934, 0.715], ["Al", "4b", 0.1843, 0.1865, 0.5301], ["Al", "4b", 0.2338, 0.4068, 0.991], ["Al", "4b", 0.2668, 0.0921, 0.3333], ["Al", "4b", 0.4988, 0.3128, 0.1625], ["Si", "2a", 0.6685, 0, 0.6965]], "relaxed_in": "r²SCAN", "starting_structure": "a calculated one from the Alexandria database"}, "values": {"filled_shells": {"Al 3p": {"electrons_per_atom": 3.0, "centre_eV": -3.33, "lower_mark_eV": -6.8, "upper_mark_eV": -0.9}, "Si 3p": {"electrons_per_atom": 3.4, "centre_eV": -3.36, "lower_mark_eV": -6.5, "upper_mark_eV": -0.9}}, "states_at_the_fermi_level_per_eV_per_atom": 0.37, "mean_states_per_eV_per_atom_in_ranges_from_the_fermi_level": {"−1.5 to 0 eV": 0.34, "−0.3 to 0 eV": 0.33, "0 to 0.3 eV": 0.38, "0 to 1.5 eV": 0.41}, "shares_at_the_fermi_level_percent": {"Al 3p": 38, "Si 3p": 4, "the rest": 59}, "states_at_the_fermi_level_per_eV_per_atom_of_its_element": {"Al 3p": 0.34, "Si 3p": 0.4}}, "ground_state": {"method": "r²SCAN", "program": "our DFT code", "energy_above_hull_meV_per_atom": 36, "magnetic_order": "none"}, "notes_on_the_results": {"notes": ["Within 1.5 eV of the Fermi level the density of states, per eV and atom and averaged over about 0.1 eV, is highest (0.45) at +0.80 eV. Within 1.5 eV of the Fermi level it is lowest (0.29) at −0.60 eV.", "The rest of the states lies in shells that aren't named, such as most elements' outer s, or in no orbital, as between the atoms. At the Fermi level it is so large that the named shells are a poor description. Most metals' empty p shells aren't projected on, so their neighbours' counts and shares take in part of that weight."]}, "run_times": {"this_property": ["Our DFT code, r²SCAN single point with density of states (29 atoms, 5×5×5 k-mesh, 9×9×9 k-mesh for the density of states): 2.2 min on 16 vCPUs (AMD EPYC)."]}}